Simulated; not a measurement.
{"formula": "Pd3Si", "space_group": "Pnma", "property": "relaxed structure and ground state", "method": {"name": "r²SCAN", "program": "ABINIT 10.8.3", "in_general": "The crystal is relaxed with density functional theory in ABINIT, a plane-wave PAW code, using r²SCAN, a meta-GGA functional, with spin. DFT starts from a learned potential's guess (PET-MAD or PET-OMat) where that lies near the starting structure, and from the starting structure too where the guess goes far. A few collinear magnetic orders are tried wherever a moment survives, and the relaxation keeps the starting symmetry unless such an order lowers it. All this is at 0 K, for perfectly ordered crystals, without zero-point energy, spin–orbit coupling, a Hubbard U or long-range dispersion forces. ABINIT's PAW files are the JTH set, which was made with PBE."}, "values": {"volume_Å3_per_atom": 14.6, "density_g_per_cm3": 9.88, "formation_energy_eV_per_atom": -0.599, "band_gap_eV": 0.0, "magnetic_order": "none"}, "structure": {"cell": {"a": 5.864, "b": 7.556, "c": 5.272}, "sites": [["Pd", "4c", 0.0068, 0.25, 0.0992], ["Pd", "8d", 0.1776, 0.0531, 0.6742], ["Si", "4c", 0.3918, 0.25, 0.9677]], "relaxed_in": "r²SCAN", "starting_structure": "a calculated one from the Materials Project", "before_relaxation": {"space_group": "Pnma", "cell": {"a": 5.823, "b": 7.556, "c": 5.292}, "sites": [["Pd", "4c", 0.0054, 0.25, 0.0965], ["Pd", "8d", 0.1783, 0.0521, 0.6769], ["Si", "4c", 0.394, 0.25, 0.9701]]}}, "notes_on_the_results": {"notes": ["Relaxed Pd₃Si: space group Pnma, 16 atoms in the primitive cell, 14.60 Å³ per atom, 9.88 g/cm³", "Neighbours: Pd1 has 2 Si at 2.36 and 2.38 Å (124° apart) and 8 Pd at 2.80 to 2.97 Å. Pd2 has 3 Si (1 at 2.36, 1 at 2.49 and 1 at 2.57 Å) and 10 Pd at 2.80 to 3.04 Å. Si has 8 Pd at 2.36 to 2.57 Å. The shortest Si–Si distance is 3.72 Å.", "DFT ends in this structure both from the starting structure and from a learned potential's guess.", "Formation energy: −0.599 eV per atom, from fcc Pd (space group Fm-3m, ferromagnetic in r²SCAN, unlike the real metal; the moments lower it by about 10 meV per atom) and Si (space group Fd-3m).", "Magnetism: no moments. No lower state came from starting with parallel spins.", "Band gap (r²SCAN): none, so it is a metal. Its electrons could fill whole bands, but these overlap the next by at least 0.71 eV. The density of states at the Fermi level, averaged over about 0.1 eV, is 0.20 per eV per atom."]}, "run_times": {"this_calculation": ["ABINIT, r²SCAN single point, 6 runs (16 atoms): from 5.1 min (96 k-points, light settings) to 14 min (96 k-points, spin-polarised, light settings) on 16 vCPUs, summing to 54 min.", "The learned potential PET-OMat, finite-difference Hessian to precondition DFT's relaxation, 3 runs (16 atoms): 9 to 14 s each on 4 vCPUs (AMD EPYC), summing to 36 s.", "ABINIT, r²SCAN relaxation, 3 runs (16 atoms): from 8.9 min (36 k-points, 3 steps) to 35 min (80 k-points, 7 steps) on 16 vCPUs, summing to 55 min.", "ABINIT, r²SCAN single point with band energies (16 atoms, 200 k-points, bands at 116 k-points): 18 min on 16 vCPUs (Intel Xeon).", "Together these used 34 vCPU-hours."]}}